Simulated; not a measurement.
{"material": "amorphous SiO₂/largely crystalline HfO₂ with an oxide layer of 50% Gd and 50% Ti", "family": "dipole layers between amorphous silica and largely crystalline hafnia", "design": {"dopant": "Gd", "codopant": "Ti", "share": 50}, "added_cations_1e14_per_cm2": {"Gd": 3.63, "Ti": 3.63}, "method": "Learned potentials made this structure. NEP89 quenched the two films, and PET-MAD relaxed them, and then, with every mass set to 25 u, melted the middle of the stack at 5000 K, held it at 3200 K for 4.5 ps, cooled it to 1400 K in 9 ps and then to 100 K, and relaxed it. r²SCAN in VASP at 420 eV (PAW, Γ point, dipole correction) then relaxed it for up to 12 steps, towards 0.12 eV/Å. Atoms tagged 0 stayed where the potentials put them, and those tagged 2 moved as one body. A threshold shift is the vacuum step of a blank, which is the same stack with a layer of HfO₂, less this stack's. The learned potential is poor for open 4f shells, so it melted Y in place of Gd, and only the DFT relaxation tells the two apart. There Gd is trivalent, with its 4f electrons held in the core, so their levels are left out of the gap. Our DFT code has no PAW file of Eu, Gd or Yb with 4f in the core, so VASP calculated these cells. The undoped ones are our DFT code's.", "check_against_measurements": "This method missed its check: for six elements, differences between mean shifts were 0.32 V off, where 0.25 was allowed and predicting no change gives 0.44. That supports a large change's direction, and not its size. The other quantities are unchecked. Measured with Gd alone, in other stacks: about −0.35 V from a cap of unknown dose, though +0.11 V without the gate's silicon overlayer (Caraveo-Frescas et al., Applied Physics Letters, 2012). Measured with Ti alone, in other stacks: about +0.25 V for 1 nm of its oxide (Maeng et al., Applied Physics Letters 96, 082905, 2010).", "limits": "There is no silicon channel, gate metal or fixed charge, and the layer was put at the interface by hand. The potentials have no explicit long-range electrostatics. PET-MAD's energies favour large dipoles more than r²SCAN's do, so it probably exaggerates differences between layers. The slab's free faces can set its gap. The melt's height is fixed by an assumed volume for each oxide, which the added thickness mostly repeats.", "note": "This is one small glass. Its step scatters from glass to glass by 0.6 to 1.2 V, depending on the layer, so only the mean of many is a prediction. A state's shares are of its weight inside VASP's PAW spheres, and another division would give other shares.", "zero_of_the_shifts": "The blank only adds HfO₂ to HfO₂, which should shift nothing, yet its vacuum step lies 0.26 ± 0.05 V from that of the stack with no layer, for an unknown cause. So the zero of these shifts is unsure by about that much, and those from the blank were mostly more negative than the measured ones.", "threshold_shift_of_all_cells_V": {"mean": -0.309, "standard_error": 0.072, "cells": 126, "mean_from_the_stack_with_no_layer": -0.04}, "r2SCAN": {"vacuum_step_hafnia_less_silica_eV": -1.569, "slab_gap_eV": 3.49, "highest_filled_state_shares": {"O": 0.91, "Si": 0.0, "Hf": 0.08, "Gd": 0.0, "Ti": 0.0}, "lowest_empty_state_shares": {"O": 0.08, "Si": 0.01, "Hf": 0.0, "Gd": 0.01, "Ti": 0.9}, "threshold_shift_V": 0.479, "largest_force_left_eV_per_angstrom": 0.171, "dopants": {"Gd": {"effective_coordination_number": 5.5, "oxygen_bond_angstrom": 2.332, "share_of_its_oxygens_on_Si": 0.29, "share_of_its_oxygens_on_Hf": 0.76}, "Ti": {"effective_coordination_number": 4.2, "oxygen_bond_angstrom": 1.859, "share_of_its_oxygens_on_Si": 0.36, "share_of_its_oxygens_on_Hf": 0.43}}, "Si_O_Si_bridges": 43, "oxygens_on_one_Si": 10, "O_O_bonds": 0}, "structure_from_the_learned_potentials": {"cell_angstrom": [10.5, 10.5, 29.0], "elements": "O O O Si O O Si Si O O O O O O Si O O Si Si O O O Si O O Si Si Si Si O O O Si Si O O O O O O O O O Si O Si O O O O O O Si Si Si O Si O Si O Si O O Si O Si Si O O O O O O O Hf Hf O O O Hf O O O Hf O Hf Hf O O O O Hf O Hf O O Hf O Hf O Hf O O Hf O Hf O O O O O O Hf O O O O Hf Hf Hf O O O O O Hf O Hf O O O Hf Hf Hf O O Hf O Hf O O O O O Gd O O Ti Ti O Gd Gd O O O O O Ti O Ti O Gd O O O O", "tags": "0101010001001100011110011111000000101000011100110011001110000000111100112121111221111222211111112111122221221222211122112221111212112112212211211111111111111111111111", "positions_angstrom": [[1.491, 1.993, 8.707], [2.338, 4.251, 10.154], [9.067, 2.102, 5.201], [6.575, 9.121, 10.788], [9.126, 8.83, 7.358], [2.901, 5.705, 12.461], [10.117, 4.784, 8.083], [3.852, 3.66, 6.37], [1.049, 8.034, 7.425], [7.927, 8.349, 11.319], [8.272, 7.332, 5.358], [5.706, 0.946, 7.928], [7.506, 2.146, 9.596], [0.268, 10.165, 8.806], [5.2, 6.271, 6.984], [8.322, 10.027, 5.163], [3.523, 3.583, 7.93], [0.729, 0.897, 9.718], [2.175, 4.446, 11.763], [0.595, 4.534, 12.104], [9.302, 6.647, 15.322], [2.605, 4.09, 5.458], [10.39, 8.672, 8.361], [3.956, 0.963, 12.707], [9.175, 6.238, 11.707], [8.482, 2.175, 10.887], [6.568, 2.489, 12.979], [9.792, 4.828, 11.206], [1.323, 4.971, 5.832], [8.034, 4.657, 5.555], [4.728, 7.453, 5.979], [4.507, 6.543, 8.432], [7.152, 0.854, 8.679], [3.943, 8.838, 6.274], [2.785, 8.01, 10.131], [4.949, 4.838, 6.28], [10.183, 4.854, 9.654], [9.481, 3.463, 7.379], [6.614, 1.457, 5.482], [8.233, 0.871, 7.46], [0.058, 4.29, 5.093], [7.235, 10.129, 9.698], [2.797, 3.099, 12.408], [4.066, 7.96, 9.117], [1.112, 4.947, 7.46], [1.286, 8.006, 5.813], [9.938, 1.546, 10.5], [3.722, 2.068, 10.135], [4.82, 10.1, 5.848], [6.773, 6.34, 7.246], [8.667, 3.715, 11.343], [9.935, 7.762, 9.606], [9.26, 3.594, 5.761], [5.319, 1.043, 6.338], [2.745, 2.985, 9.192], [5.85, 9.694, 12.1], [3.989, 2.216, 11.723], [9.29, 6.03, 7.443], [9.034, 8.709, 5.734], [0.013, 8.662, 5.085], [8.076, 6.075, 6.362], [2.578, 8.879, 5.424], [1.52, 6.485, 5.335], [8.101, 0.973, 5.837], [0.207, 2.202, 18.093], [3.816, 5.835, 13.842], [9.432, 7.764, 11.148], [0.22, 8.389, 11.929], [3.565, 8.89, 7.853], [4.25, 2.17, 5.942], [5.434, 2.944, 11.908], [7.684, 1.57, 12.181], [6.953, 5.418, 23.209], [5.706, 3.604, 19.429], [4.241, 5.655, 23.309], [4.849, 9.458, 19.561], [9.281, 10.482, 18.924], [1.496, 10.493, 19.801], [1.261, 5.035, 15.891], [4.358, 1.753, 23.348], [8.265, 0.304, 23.351], [10.357, 4.827, 18.145], [1.421, 1.816, 15.142], [8.143, 8.976, 19.289], [6.395, 6.961, 16.239], [7.022, 7.346, 22.523], [1.459, 3.611, 21.74], [5.319, 7.368, 23.742], [0.039, 3.536, 23.328], [7.29, 3.736, 13.728], [5.653, 9.151, 14.838], [8.232, 6.833, 17.023], [3.158, 8.905, 12.755], [1.58, 8.771, 18.709], [8.368, 1.327, 21.075], [8.334, 3.714, 20.228], [9.615, 9.126, 23.144], [4.156, 5.839, 17.592], [0.508, 3.241, 16.312], [8.071, 8.828, 17.104], [9.088, 1.916, 19.253], [8.081, 8.104, 23.915], [8.368, 6.228, 21.378], [9.231, 5.155, 22.903], [5.748, 2.002, 21.915], [7.423, 2.65, 15.72], [2.772, 2.162, 22.267], [4.951, 5.442, 21.494], [6.496, 0.233, 19.805], [2.387, 5.068, 22.746], [3.036, 0.044, 23.508], [8.54, 9.059, 21.434], [6.443, 3.924, 21.761], [2.596, 2.972, 17.201], [7.452, 5.682, 18.566], [2.126, 3.58, 19.801], [10.314, 6.815, 23.389], [4.23, 8.982, 22.978], [0.879, 6.988, 15.363], [5.744, 1.782, 18.522], [4.688, 3.703, 23.823], [5.549, 0.063, 23.469], [8.076, 3.342, 22.807], [3.442, 10.467, 15.095], [1.665, 7.106, 19.956], [5.831, 4.801, 17.743], [3.485, 9.522, 21.155], [9.442, 1.847, 22.685], [4.0, 4.424, 14.589], [0.263, 0.398, 23.296], [6.265, 8.201, 19.033], [2.112, 1.785, 18.736], [6.885, 0.162, 21.843], [9.182, 5.401, 19.625], [7.871, 0.655, 15.546], [2.934, 7.396, 23.204], [1.744, 0.266, 21.775], [1.312, 7.393, 17.215], [1.351, 6.873, 21.997], [5.856, 8.817, 21.575], [0.371, 1.917, 21.128], [0.134, 5.195, 21.267], [0.893, 8.842, 22.111], [3.977, 0.992, 19.15], [2.06, 5.312, 18.213], [5.687, 10.459, 17.348], [7.693, 2.196, 17.857], [1.947, 8.973, 11.445], [1.683, 10.488, 15.506], [5.42, 8.36, 9.932], [7.153, 5.817, 14.27], [4.392, 7.784, 16.368], [5.275, 6.449, 13.549], [7.225, 4.684, 16.2], [1.692, 0.198, 10.846], [5.412, 2.887, 16.815], [9.322, 7.424, 18.845], [4.568, 9.871, 13.424], [3.504, 8.636, 18.302], [6.866, 9.865, 16.102], [9.307, 3.082, 15.478], [3.755, 2.431, 15.193], [2.979, 6.904, 14.823], [0.892, 8.964, 14.924], [5.894, 1.817, 14.31], [1.665, 10.427, 17.318]]}, "structure_after_r2SCAN": {"cell_angstrom": [10.5, 10.5, 29.0], "elements": "O O O Si O O Si Si O O O O O O Si O O Si Si O O O Si O O Si Si Si Si O O O Si Si O O O O O O O O O Si O Si O O O O O O Si Si Si O Si O Si O Si O O Si O Si Si O O O O O O O Hf Hf O O O Hf O O O Hf O Hf Hf O O O O Hf O Hf O O Hf O Hf O Hf O O Hf O Hf O O O O O O Hf O O O O Hf Hf Hf O O O O O Hf O Hf O O O Hf Hf Hf O O Hf O Hf O O O O O Gd O O Ti Ti O Gd Gd O O O O O Ti O Ti O Gd O O O O", "tags": "0101010001001100011110011111000000101000011100110011001110000000111100112121111221111222211111112111122221221222211122112221111212112112212211211111111111111111111111", "positions_angstrom": [[1.491, 1.993, 8.707], [2.337, 4.255, 10.095], [9.067, 2.102, 5.201], [6.599, 9.126, 10.736], [9.126, 8.83, 7.358], [3.122, 5.636, 12.36], [10.117, 4.784, 8.083], [3.852, 3.66, 6.37], [1.049, 8.034, 7.425], [7.93, 8.346, 11.312], [8.272, 7.332, 5.358], [5.706, 0.946, 7.928], [7.543, 2.144, 9.599], [0.281, 10.164, 8.778], [5.2, 6.271, 6.984], [8.322, 10.027, 5.163], [3.523, 3.583, 7.93], [0.773, 0.867, 9.706], [2.245, 4.459, 11.699], [0.683, 4.687, 12.083], [9.704, 6.342, 15.33], [2.605, 4.09, 5.458], [10.39, 8.672, 8.361], [3.798, 0.945, 12.809], [9.146, 6.216, 11.71], [8.55, 2.14, 10.872], [6.595, 2.151, 12.936], [9.83, 4.825, 11.214], [1.323, 4.971, 5.832], [8.034, 4.657, 5.555], [4.728, 7.453, 5.979], [4.507, 6.543, 8.432], [7.152, 0.854, 8.679], [3.943, 8.838, 6.274], [2.779, 7.982, 10.126], [4.949, 4.838, 6.28], [10.152, 4.826, 9.655], [9.481, 3.463, 7.379], [6.614, 1.457, 5.482], [8.233, 0.871, 7.46], [0.058, 4.29, 5.093], [7.281, 10.085, 9.624], [2.757, 3.073, 12.33], [4.062, 7.955, 9.119], [1.112, 4.947, 7.46], [1.286, 8.006, 5.813], [9.999, 1.54, 10.474], [3.71, 2.029, 10.134], [4.82, 10.1, 5.848], [6.773, 6.34, 7.246], [8.766, 3.655, 11.443], [9.932, 7.761, 9.61], [9.26, 3.594, 5.761], [5.319, 1.043, 6.338], [2.756, 2.962, 9.182], [5.874, 9.842, 11.967], [3.945, 2.122, 11.739], [9.29, 6.03, 7.443], [9.034, 8.709, 5.734], [0.013, 8.662, 5.085], [8.076, 6.075, 6.362], [2.578, 8.879, 5.424], [1.52, 6.485, 5.335], [8.101, 0.973, 5.837], [0.602, 1.847, 18.033], [4.089, 5.624, 13.714], [9.44, 7.763, 11.158], [0.238, 8.351, 11.942], [3.565, 8.89, 7.853], [4.25, 2.17, 5.942], [5.467, 2.706, 11.904], [7.79, 1.399, 12.1], [7.42, 5.096, 23.097], [6.089, 3.175, 19.354], [4.708, 5.333, 23.197], [5.307, 9.088, 19.455], [9.737, 10.207, 18.902], [1.953, 10.182, 19.716], [1.612, 4.728, 15.813], [4.824, 1.431, 23.236], [8.732, -0.018, 23.239], [10.786, 4.414, 18.1], [1.604, 1.526, 15.164], [8.594, 8.696, 19.17], [6.924, 7.115, 15.867], [7.489, 7.024, 22.41], [1.926, 3.289, 21.628], [5.786, 7.046, 23.63], [0.505, 3.214, 23.216], [7.325, 3.34, 13.787], [5.883, 9.002, 14.64], [8.538, 6.612, 16.907], [3.286, 8.888, 12.728], [2.006, 8.452, 18.644], [8.798, 1.034, 20.982], [8.697, 3.434, 20.123], [10.082, 8.804, 23.032], [4.667, 5.557, 17.443], [0.758, 3.006, 16.324], [8.568, 8.628, 17.049], [9.474, 1.628, 19.159], [8.548, 7.782, 23.803], [8.835, 5.906, 21.266], [9.698, 4.833, 22.791], [6.215, 1.68, 21.803], [7.704, 2.333, 15.638], [3.238, 1.84, 22.155], [5.418, 5.12, 21.382], [6.922, -0.097, 19.687], [2.854, 4.746, 22.634], [3.502, -0.278, 23.396], [9.007, 8.737, 21.322], [6.91, 3.602, 21.649], [2.93, 2.714, 17.145], [7.861, 5.362, 18.423], [2.591, 3.235, 19.713], [10.781, 6.493, 23.276], [4.697, 8.66, 22.866], [1.239, 6.69, 15.328], [6.124, 1.396, 18.396], [5.155, 3.381, 23.711], [6.016, -0.259, 23.357], [8.543, 3.02, 22.695], [3.693, 10.2, 15.152], [2.13, 6.773, 19.868], [6.225, 4.42, 17.731], [3.954, 9.201, 21.049], [9.909, 1.525, 22.573], [4.232, 4.172, 14.38], [0.73, 0.076, 23.184], [6.739, 7.86, 18.919], [2.502, 1.474, 18.652], [7.352, -0.16, 21.731], [9.586, 5.115, 19.512], [8.122, 0.391, 15.374], [3.401, 7.074, 23.092], [2.211, -0.056, 21.663], [1.756, 7.084, 17.154], [1.817, 6.551, 21.885], [6.322, 8.495, 21.463], [0.822, 1.612, 21.027], [0.584, 4.863, 21.148], [1.359, 8.52, 21.999], [4.373, 0.638, 18.987], [2.53, 4.998, 18.114], [6.09, 10.015, 17.23], [8.067, 1.869, 17.761], [2.005, 8.943, 11.488], [1.904, 10.187, 15.474], [5.421, 8.357, 9.923], [7.465, 5.555, 14.089], [4.741, 7.607, 16.212], [5.558, 6.217, 13.431], [7.404, 4.556, 16.086], [1.728, 0.156, 10.833], [5.794, 2.552, 16.722], [9.724, 7.096, 18.74], [4.742, 9.89, 13.439], [3.919, 8.326, 18.234], [7.245, 9.456, 15.932], [9.532, 2.95, 15.509], [3.924, 2.202, 15.106], [3.294, 6.659, 14.753], [1.147, 8.65, 14.868], [5.945, 1.315, 14.169], [1.972, 10.06, 17.27]]}, "run_times": ["melt and quench of 2 cells with the learned potential PET-MAD, 64 runs (166 atoms): 3,699 to 5,642 s each on 4 vCPUs (AMD EPYC).", "r²SCAN relaxation in VASP, 128 runs (166 atoms): 1,316 to 18,866 s each on 16 vCPUs (AMD EPYC, Intel Xeon).", "HSE06 single point in VASP, 4 runs (166 atoms): 1,279 to 2,992 s each on 16 vCPUs (AMD EPYC, Intel Xeon)."]}